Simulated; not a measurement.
{"formula": "Ba4Cu3Ge20", "space_group": "Pm-3n", "property": "sound speeds, the Debye temperature, and rough estimates of the thermal conductivity", "method": {"name": "Christoffel's equation for sound, starting from the crystal as relaxed in MS2", "program": "VASP 6.6.1", "in_general": "The elastic constants, from strained cells in the ground state's own method, give the speeds and the Debye temperature. Cahill's model gives the conductivity of a glass, and Slack's formula a rough one for the crystal, with no scattering calculated and the anharmonicity guessed from Poisson's ratio. In our test on 51 measured crystals, with r²SCAN's elastic constants, Slack's was typically off by a factor of 2.6, either way. The ground state's own program gives the stresses. Our own scripts fit the elastic constants to them, and apply the published formulas."}, "structure": {"cell": {"a": 10.596}, "sites": [["Ba", "2a", 0, 0, 0], ["Ba", "6c", 0.25, 0, 0.5], ["Cu", "6d", 0.25, 0.5, 0], ["Ge", "16i", 0.1832, 0.1832, 0.1832], ["Ge", "24k", 0, 0.1199, 0.3171]], "relaxed_in": "MS2", "starting_structure": "a measured one from the Crystallography Open Database"}, "values": {"longitudinal_sound_speed_of_a_polycrystal_in_km/s": null, "shear_sound_speed_of_a_polycrystal_in_km/s": null, "Debye_mean_of_the_sound_speeds_in_km/s": null, "highest_sound_speed_in_any_direction_in_km/s": null, "lowest_sound_speed_in_any_direction_in_km/s": null, "acoustic_impedance_of_a_polycrystal_in_MRayl": null, "Debye_temperature_from_the_elastic_constants_in_K": null, "least_lattice_thermal_conductivity_at_300_K_by_Cahill's_model_in_W/(m_K)": null, "lattice_thermal_conductivity_at_300_K_by_Slack's_formula_in_W/(m_K)": null}, "notes_on_the_results": {"notes": ["Sound, from the elastic constants by VASP's MS2: not settled, since a strained cell's calculation failed."]}, "run_times": {"this_calculation": ["The learned potential PET-OMat, finite-difference Hessian to precondition DFT's relaxation (54 atoms): 24 s on 4 vCPUs (AMD EPYC).", "VASP, MS2 relaxation in a fixed cell for the elastic constants, unfinished (54 atoms, 6×6×6 k-mesh): 10 h on 32 vCPUs (AMD EPYC).", "Together these used 320 vCPU-hours."]}}